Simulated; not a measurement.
{"formula": "Sr11Cd6Sb12", "space_group": "C2/m", "property": "relaxed structure and formation energy", "method": {"name": "r²SCAN+rVV10", "program": "dft"}, "notes": ["A learned potential took the relaxation's first steps, and DFT finished it. No distortion of lower symmetry was looked for, except any that an order of spins or orbitals brings, so the crystal may be unstable against one.", "The values with spin–orbit coupling rest on a further run, with no atom moved. All the others leave it out.", "The hull is built from a list of measured and predicted phases of these elements, in the same method. Most of those were relaxed by a learned potential and then loosely by DFT, which in a few left the potential's cell as it was.", "A label such as Sr1 counts that element's sites, in the structure's order.", "The formation energy is relative to fcc Sr (ferromagnetic in r²SCAN+rVV10, unlike the real metal; the moments lower that metal by about 8 meV per Sr atom), hcp Cd and rhombohedral Sb.", "Our list of phases has no other structure of this formula, so none was compared.", "Without spin–orbit coupling, a narrow gap in r²SCAN+rVV10 of a compound of Sb, Te, Hg or Tl can be too wide as well as too narrow.", "With spin–orbit coupling a gap in r²SCAN+rVV10 is usually too narrow, so it needn't be nearer the real one than the gap without."], "caution": "Some of these results are doubtful; see the notes after them.", "structure": {"cell": {"a": 32.944, "b": 4.776, "c": 12.617, "beta": 109.83}, "sites": [["Sr", "2a", 0, 0, 0], ["Sr", "4i", 0.0189, 0, 0.681], ["Sr", "4i", 0.1138, 0, 0.5062], ["Sr", "4i", 0.1261, 0, 0.0163], ["Sr", "4i", 0.2, 0, 0.343], ["Sr", "4i", 0.2785, 0, 0.1328], ["Cd", "4i", 0.2188, 0, 0.6677], ["Cd", "4i", 0.3998, 0, 0.255], ["Cd", "4i", 0.4527, 0, 0.7547], ["Sb", "4i", 0.0894, 0, 0.2329], ["Sb", "4i", 0.1495, 0, 0.7833], ["Sb", "4i", 0.2951, 0, 0.8646], ["Sb", "4i", 0.3088, 0, 0.4685], ["Sb", "4i", 0.4536, 0, 0.1161], ["Sb", "4i", 0.457, 0, 0.499]], "relaxed_in": "r²SCAN+rVV10", "before_relaxation": {"source": "a measured one from the Crystallography Open Database", "space_group": "C2/m", "cell": {"a": 32.903, "b": 4.767, "c": 12.606, "beta": 109.75}, "sites": [["Sr", "2a", 0, 0, 0], ["Sr", "4i", 0.0187, 0, 0.6811], ["Sr", "4i", 0.1138, 0, 0.5062], ["Sr", "4i", 0.126, 0, 0.0164], ["Sr", "4i", 0.1997, 0, 0.3427], ["Sr", "4i", 0.2785, 0, 0.1326], ["Cd", "4i", 0.219, 0, 0.6674], ["Cd", "4i", 0.3996, 0, 0.2541], ["Cd", "4i", 0.4523, 0, 0.7554], ["Sb", "4i", 0.0895, 0, 0.2331], ["Sb", "4i", 0.1494, 0, 0.7827], ["Sb", "4i", 0.295, 0, 0.8644], ["Sb", "4i", 0.3087, 0, 0.4677], ["Sb", "4i", 0.4538, 0, 0.1164], ["Sb", "4i", 0.457, 0, 0.4985]]}}, "values": {"formation_energy_eV_per_atom": -0.99, "energy_above_hull_meV_per_atom": 0, "cohesive_energy_eV_per_atom": 3.16, "band_gap_eV": 0.53, "gap_is_direct": false, "least_direct_gap_eV": 0.58, "density_g_per_cm3": 5.51, "volume_Å3_per_atom": 32.2, "magnetic_order": "none", "formation_energy_with_spin_orbit_eV_per_atom": -0.991, "band_gap_with_spin_orbit_eV": 0.41, "least_direct_gap_with_spin_orbit_eV": 0.46, "dimensions_of_bonding": 3, "is_polar": false, "nearest_neighbours_Å": {"Cd–Sb": 2.79, "Sb–Sb": 2.82, "Sr–Sb": 3.26}, "neighbours": {"Sr1": "6 Sb (2 at 3.38 and 4 at 3.42 Å) and 4 Cd at 3.80 Å", "Sr2": "6 Sb (2 at 3.39, 2 at 3.46 and 2 at 3.57 Å) and 4 Cd (2 at 3.47 and 2 at 3.56 Å) [2 more Sb at 4.05 to 4.07 Å]", "Sr3": "6 Sb at 3.26 to 3.43 Å and 1 Cd at 3.37 Å", "Sr4": "6 Sb at 3.28 to 3.52 Å, 2 Sr at 4.01 and 4.09 Å and 2 Cd at 4.02 Å", "Sr5 and Sr6": "6 Sb at 3.28 to 4.01 Å, 3 Cd at 3.45 to 3.93 Å and 2 Sr at 4.01 to 4.04 Å", "Cd1": "4 Sb (1 at 2.87, 2 at 2.90 and 1 at 3.10 Å) and 5 Sr (1 at 3.37, 2 at 3.45 and 2 at 3.62 Å)", "Cd2": "4 Sb (2 at 2.84, 1 at 2.88 and 1 at 3.02 Å) and 3 Sr (2 at 3.47 and 1 at 3.76 Å)", "Cd3": "4 Sb (2 at 2.79, 1 at 2.96 and 1 at 3.28 Å) and 4 Sr (2 at 3.56 and 2 at 3.80 Å)", "Sb1": "2 Cd at 2.79 Å (118° apart) and 4 Sr at 3.26 to 3.43 Å [1 more Sr at 4.07 Å]", "Sb2": "3 Cd (2 at 2.84 and 1 at 3.10 Å) and 4 Sr (3 at 3.28 and 1 at 3.29 Å)", "Sb3": "1 Cd at 2.87 Å and 7 Sr at 3.41 to 3.61 Å", "Sb4": "2 Cd at 2.90 Å (111° apart) and 5 Sr (1 at 3.39, 2 at 3.43 and 2 at 3.45 Å) [1 more Sr at 4.01 Å]", "Sb5": "2 Cd at 2.88 and 2.96 Å (114° apart) and 6 Sr (2 at 3.39, 2 at 3.42 and 2 at 3.52 Å)", "Sb6": "1 Sb at 2.82 Å, 2 Cd at 3.02 and 3.28 Å and 6 Sr (2 at 3.32, 2 at 3.46 and 2 at 3.57 Å)"}, "lowest_mixture_of_other_formulas": [{"formula": "Sr2CdSb2", "space_group": "Cmc2_1", "share_of_atoms": 0.776, "formation_energy_eV_per_atom": -1.027, "structure_is_by_analogy": true}, {"formula": "Sr2Cd2Sb3", "space_group": "C2/m", "share_of_atoms": 0.181, "formation_energy_eV_per_atom": -0.801, "structure_is_by_analogy": true}, {"formula": "Sr2Sb3", "space_group": "P2_1/c", "share_of_atoms": 0.043, "formation_energy_eV_per_atom": -0.97, "structure_is_from": "the Materials Project"}], "energy_above_that_mixture_meV_per_atom": -7}, "measured": ["Measured at an unlisted temperature: a = 32.903 Å, b = 4.767 Å, c = 12.606 Å and β = 109.75° (Park and Kim, Journal of Solid State Chemistry 177, 3418, 2004; COD 1536453). The relaxed volume is 0.3% larger. In the measured cell, the relaxed fractional coordinates put every atom within 0.02 Å of its measured place.", "Measured: volume 32.08 Å³/atom (diffraction)."], "notes_on_the_results": {"notes": ["With a gap as narrow as this crystal's, r²SCAN+rVV10 can put the wrong valley lowest, as it does in Ge.", "The relaxed crystal is itself among the listed phases, one from the Materials Project, and the Materials Project or the COD lists a sample in its space group.", "No moments survive from a start with parallel spins.", "The band gap is indirect, from Γ to the zone-boundary point k = (1, 0, −0.5). At their nearest, the two edges' k-points lie 0.27 Å⁻¹ apart. The least direct gap lies at Γ. Here k is in the reciprocal axes of the conventional cell.", "Its band edges weren't searched for again with spin–orbit coupling, so its gap with that may be too wide."], "on_the_method": {"known_error": "On compounds with a large volume per atom in our tests, it missed measured formation enthalpies by 0.06 eV per atom and volumes by 1.7% on average. Its competing phases and elements may have used any of our builds. Put on one zero, their energies agreed within 0.13 meV per atom in nine of ten, but about one magnetic run in fifty ended in another state."}}, "run_times": {"relaxation_and_ground_state": ["The learned potential PET-MAD, first guess at the structure, which DFT may not use (29 atoms): 12 s on 4 vCPUs (AMD EPYC).", "r²SCAN+rVV10 single point, 4 runs (29 atoms): from 19 s (20 k-points) to 40 s (80 k-points) on 16 vCPUs (AMD EPYC), summing to 1.8 min.", "r²SCAN+rVV10 relaxation (29 atoms, 24 k-points, 6 steps): 36 s on 16 vCPUs (AMD EPYC).", "r²SCAN+rVV10 single point with band energies, 2 runs (29 atoms, 40 k-points): 61 s (bands at 34 k-points) and 77 s (bands at 65 k-points) on 16 vCPUs (AMD EPYC).", "r²SCAN+rVV10+SOC single point with band energies (29 atoms, 20 k-points, bands at 7 k-points): 80 s on 16 vCPUs (AMD EPYC).", "Together these used 98 vCPU-minutes."]}}